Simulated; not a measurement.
{"formula": "Zn2SnO4", "space_group": "Imma", "property": "pair of antisites", "of": {"defect": "Sn and Zn on each other's sites", "charge": 0}, "method": {"name": "r²SCAN supercell, relaxed in a fixed cell", "program": "dft", "known_error": "It wasn't checked against measurement; in seven tests a larger cell changed it by up to 0.34 eV, and may change it by more where the two atoms aren't neighbours or leave their sites."}, "notes": ["Two nearby atoms of unlike elements, from among Sn and Zn, were exchanged in a supercell of 84 atoms that repeats every 10.5 Å, and all atoms were relaxed in the fixed cell.", "Only the neutral defect was calculated, though in a crystal with a gap a charged one may cost less.", "An element's sites are numbered in the order in which the structure lists them.", "The values leave out spin–orbit coupling.", "The remaining notes are on the crystal's structure and ground state.", "The gap of an oxide of Zn, Cd, In or tetravalent Sn in r²SCAN is often half the real one."], "caution": "The crystal's structure or ground state is in some doubt; see the notes after the results.", "values": {"energy_to_exchange_two_nearby_atoms_eV": 0.49}, "structure": {"cell": {"a": 5.996, "b": 6.236, "c": 8.672}, "sites": [["Zn", "4c", 0.25, 0.25, 0.25], ["Zn", "4e", 0, 0.25, 0.641], ["Sn", "4a", 0, 0, 0], ["O", "8h", 0, 0.0168, 0.2348], ["O", "8i", 0.2332, 0.25, 0.0008]], "relaxed_in": "r²SCAN", "starting_structure": "a calculated one from the Materials Project"}, "ground_state": {"method": "r²SCAN", "program": "dft", "energy_above_hull_meV_per_atom": 19, "magnetic_order": "none"}, "notes_on_the_results": {"notes": ["The cheapest pair is Sn–Zn1 (3.06 Å), whose exchange takes 0.49 eV.", "The mean distance to the atoms that were nearest to each site goes from 2.08 to 2.13 Å with Zn on Sn's site (6 O, which end at 2.01 to 2.28 Å) and from 2.12 to 2.08 Å with Sn on Zn1's site (6 O).", "The crystal's gap in r²SCAN is 1.58 eV, and the swap leaves no level deep in it, and no free electrons or holes. Its filled levels lie up to about 0.1 eV above the valence band.", "A learned potential (PET-OMat) gave DFT its first guess, and found no other low minimum by pushing the atoms around this pair, leaving aside any in which it goes back. Further pairs were relaxed only with that potential, which puts Sn–Zn2 (3.48 Å) and Sn–Zn2 (3.59 Å) higher, though it can misrank them.", "The remaining notes are on the crystal's structure and ground state.", "Learned potentials relaxed some other structures of this formula and put them higher, and DFT didn't calculate them, so one may still be lower."]}, "run_times": {"this_property": ["The learned potential PET-OMat, relaxations of a supercell with an antisite pair (84 atoms, 3 defect positions): 48 s on 16 vCPUs (AMD EPYC).", "r²SCAN relaxation in a fixed cell, 2 runs (84 atoms, 6 k-points): 25 s (4 steps) and 26 s (5 steps) on 16 vCPUs (AMD EPYC).", "r²SCAN single point, 3 runs (84 atoms): from 28 s (6 k-points, spin-polarised) to 77 s (3×3×3 k-mesh) on 16 vCPUs (AMD EPYC), summing to 2.4 min.", "r²SCAN single point, 2 runs (14 atoms): 4 s (36 k-points) and 8 s (162 k-points) on 4 vCPUs (AMD EPYC 9R45).", "Together these used 65 vCPU-minutes.", "Its runs, timed or not, include those on the perfect crystal."]}}